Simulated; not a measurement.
{"formula": "La3RuAg", "space_group": "Pnma", "property": "electric field gradients and quadrupole couplings", "method": {"name": "r²SCAN", "program": "dft", "known_error": "In our tests on 74 crystals, 83 quadrupole couplings of various elements lay typically 10% from the measured ones, and within 25% four times in five, though small ones can be far off."}, "notes": ["The gradients are for atoms at rest. Vzz is the tensor's principal value of largest size. A coupling is the size of eQVzz/h, for the isotope's tabulated quadrupole moment Q (Stone, IAEA, INDC(NDS)-0833, 2021). A site's number counts its element's sites in the structure's order."], "caution": "Some of these results are doubtful; see the notes after them.", "structure": {"cell": {"a": 8.893, "b": 4.469, "c": 14.938}, "sites": [["La", "4c", 0.0023, 0.25, 0.1108], ["La", "4c", 0.1502, 0.25, 0.5241], ["La", "4c", 0.3229, 0.25, 0.7987], ["Ru", "4c", 0.2006, 0.25, 0.9478], ["Ag", "4c", 0.3886, 0.25, 0.1777]], "relaxed_in": "r²SCAN", "starting_structure": "a calculated one from the Alexandria database"}, "values": {"sites": {"La1": {"Vzz_1e21_V_per_m2": 3.74, "asymmetry": 0.94, "Vzz_axis": "at 48° to its shortest bond (to Ru)", "isotope": "139La", "quadrupole_coupling_size_MHz": 18.6, "highest_NQR_line_MHz": 3.61}, "La2": {"Vzz_1e21_V_per_m2": 7.29, "asymmetry": 0.06, "Vzz_axis": "along a", "isotope": "139La", "quadrupole_coupling_size_MHz": 36.3, "highest_NQR_line_MHz": 7.78}, "La3": {"Vzz_1e21_V_per_m2": 20.1, "asymmetry": 0.19, "Vzz_axis": "towards a neighbouring Ru", "isotope": "139La", "quadrupole_coupling_size_MHz": 100.0, "highest_NQR_line_MHz": 21.4}, "Ru": {"Vzz_1e21_V_per_m2": -8.29, "asymmetry": 0.96, "isotope": "101Ru", "quadrupole_coupling_size_MHz": 92.2, "highest_NQR_line_MHz": 24.6}, "Ag": {"Vzz_1e21_V_per_m2": -7.0, "asymmetry": 0.23}}}, "ground_state": {"method": "r²SCAN", "program": "dft", "energy_above_hull_meV_per_atom": 0, "magnetic_order": "none"}, "notes_on_the_results": {"notes": ["At Ru and Ag, a coarser mesh of k-points may change the gradient by up to a quarter, or by 0.04 × 10²¹ V/m² where it is small.", "Where the asymmetry is near 1, Vzz's sign and axis say little."]}, "run_times": {"this_property": ["r²SCAN single point with electric field gradients, 2 runs (20 atoms): 15 s (162 k-points) and 79 s (300 k-points) on 16 vCPUs."]}}